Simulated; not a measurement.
{"formula": "V6NiIr", "space_group": "Pm-3", "property": "Mössbauer parameters", "of": {"nucleus": "193Ir"}, "method": {"name": "r²SCAN", "program": "dft", "known_error": "In our tests its isomer shifts missed 7 measured ones by 0.12 mm/s on average, of a range of 2.5, but none was in an alloy."}, "notes": ["The parameters are for atoms at rest. They are calculated with harder PAW data than usual. Velocities are for the γ ray of 73 keV.", "The isomer shift is against Ir metal, from the density at the nucleus by a straight line that is fitted to the measured shifts of 7 sites. So few sites make the known error itself unsure, and five of them are complex ions, which we calculated in salts of our own choice.", "The values leave out spin–orbit coupling."], "values": {"sites": {"Ir": {"isomer_shift_mm_per_s": 2.61, "quadrupole_splitting_mm_per_s": 0}}}, "structure": {"cell": {"a": 4.701}, "sites": [["V", "6f", 0.2466, 0, 0.5], ["Ni", "1a", 0, 0, 0], ["Ir", "1b", 0.5, 0.5, 0.5]], "relaxed_in": "r²SCAN", "starting_structure": "a calculated one, made by putting other elements into a structure from the Materials Project or the Crystallography Open Database and relaxing it with the learned potential PET-OMat"}, "ground_state": {"method": "r²SCAN", "program": "dft", "energy_above_hull_meV_per_atom": 11, "magnetic_order": "none"}, "notes_on_the_results": {"notes": ["By Löwdin's projections, Ir's d orbitals hold 7.89 electrons. These counts move charge from anions to cations, so they compare only between sites with like neighbours, and to about 0.03 electron."]}, "run_times": {"this_property": ["r²SCAN single point with electric field gradients (8 atoms, 4,000 k-points, 800 eV cutoff): 23 s on 16 vCPUs (AMD EPYC).", "r²SCAN single point with electric field gradients (8 atoms, 2,000 k-points, 800 eV cutoff): 27 s on 4 vCPUs (AMD EPYC).", "r²SCAN single point (8 atoms, 864 k-points): 9 s on 4 vCPUs (AMD EPYC).", "Together these used 8.5 vCPU-minutes."]}}